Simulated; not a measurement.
{"material": "amorphous SiO₂/largely crystalline HfO₂ with an oxide layer of Ta", "family": "dipole layers between amorphous silica and largely crystalline hafnia", "design": {"dopant": "Ta", "codopant": null, "share": 50}, "added_cations_1e14_per_cm2": {"Ta": 7.26}, "method": "Learned potentials made this structure. NEP89 quenched the two films, and PET-MAD relaxed them, and then, with every mass set to 25 u, melted the middle of the stack at 5000 K, held it at 3200 K for 4.5 ps, cooled it to 1400 K in 9 ps and then to 100 K, and relaxed it. r²SCAN at 500 eV (PAW, Γ point, dipole correction) then relaxed it for up to 12 steps, towards 0.12 eV/Å. Atoms tagged 0 stayed where the potentials put them, and those tagged 2 moved as one body. The undoped stacks' and crystalline oxides' values were calculated beforehand in the DFT code, with the same PAW files. A threshold shift is the vacuum step of a blank, which is the same stack with a layer of HfO₂, less this stack's.", "check_against_measurements": "This method missed its check: for six elements, differences between mean shifts were 0.32 V off, where 0.25 was allowed and predicting no change gives 0.44. That supports a large change's direction, and not its size. The other quantities are unchecked.", "limits": "There is no silicon channel, gate metal or fixed charge, and the layer was put at the interface by hand. The potentials have no explicit long-range electrostatics. PET-MAD's energies favour large dipoles more than r²SCAN's do, so it probably exaggerates differences between layers. The slab's free faces can set its gap. The melt's height is fixed by an assumed volume for each oxide, which the added thickness mostly repeats.", "note": "This is one small glass. Its step scatters from glass to glass by 0.6 to 1.2 V, depending on the layer, so only the mean of many is a prediction. A state's shares are as the DFT code divides it among the atoms, and another division would give other shares.", "zero_of_the_shifts": "The blank only adds HfO₂ to HfO₂, which should shift nothing, yet its vacuum step lies 0.26 ± 0.05 V from that of the stack with no layer, for an unknown cause. So the zero of these shifts is unsure by about that much, and those from the blank were mostly more negative than the measured ones. This layer's mean shift is negative from the blank and positive from the stack with no layer, so the calculation doesn't show which way it moves a threshold.", "threshold_shift_of_all_cells_V": {"mean": -0.119, "standard_error": 0.067, "cells": 127, "mean_from_the_stack_with_no_layer": 0.142}, "r2SCAN": {"vacuum_step_hafnia_less_silica_eV": -1.216, "slab_gap_eV": 3.847, "highest_filled_state_shares": {"O": 0.95, "Si": 0.0, "Hf": 0.04, "Ta": 0.01}, "lowest_empty_state_shares": {"O": 0.36, "Si": 0.0, "Hf": 0.09, "Ta": 0.54}, "threshold_shift_V": -0.41, "largest_force_left_eV_per_angstrom": 0.106, "dopants": {"Ta": {"effective_coordination_number": 5.11, "oxygen_bond_angstrom": 1.952, "share_of_its_oxygens_on_Si": 0.12, "share_of_its_oxygens_on_Hf": 0.74}}, "Si_O_Si_bridges": 46, "oxygens_on_one_Si": 4, "O_O_bonds": 0}, "structure_from_the_learned_potentials": {"cell_angstrom": [10.5, 10.5, 30.0], "elements": "O Si O O O O O O O O O O O Si Si Si O O Si Si O O O O Si Si O Si Si O Si O Si O O O O Si O Si Si O O O Si O O O O O Si O O O O O O O Si O Si O Si O O Si Si Si Si O O O O Hf O O O Hf O O O Hf O O Hf O O Hf Hf O O Hf O O O O Hf O O O O Hf Hf O Hf O Hf Hf O Hf O O O Hf O O Hf O O Hf O O O Hf Hf O Hf O O O O Hf Hf O O Hf O O O O O Hf O O O O O Ta Ta O O Ta Ta Ta O O O O O Ta O O O Ta O O O O O O Ta O", "tags": "1001100011101111001100100000111001101100011111010110100111100001110011001211212221112211222111111221212222212112122211212211211122122112211122211111111111111111111111111111", "positions_angstrom": [[9.195, 8.661, 10.203], [8.002, 7.991, 6.18], [7.133, 3.147, 7.551], [7.927, 6.528, 9.585], [1.1, 5.499, 10.659], [8.863, 3.274, 5.643], [6.727, 7.056, 5.794], [1.797, 2.548, 8.63], [10.119, 7.089, 12.253], [4.614, 5.109, 12.815], [3.303, 6.772, 10.938], [3.029, 1.208, 6.716], [10.199, 9.802, 12.296], [5.926, 10.039, 12.294], [9.671, 3.214, 11.945], [2.676, 8.194, 11.34], [7.755, 9.486, 5.518], [6.931, 1.698, 5.294], [4.871, 4.391, 11.394], [2.986, 10.113, 13.358], [6.109, 5.636, 7.926], [7.339, 0.576, 7.655], [10.218, 3.276, 10.413], [2.779, 5.827, 8.532], [5.842, 5.8, 6.339], [6.678, 1.872, 8.421], [9.803, 2.257, 8.099], [6.895, 0.259, 6.096], [4.833, 9.136, 9.646], [1.895, 5.871, 13.119], [0.564, 5.763, 12.181], [10.271, 7.116, 8.311], [10.006, 3.238, 6.78], [2.033, 0.54, 12.425], [5.468, 2.921, 11.686], [5.298, 10.439, 6.098], [5.898, 5.274, 10.518], [6.896, 2.184, 11.526], [10.113, 4.796, 7.226], [2.876, 5.554, 6.932], [8.895, 7.682, 8.97], [7.144, 1.937, 9.944], [8.066, 3.164, 12.038], [5.912, 9.854, 10.652], [10.253, 8.463, 11.401], [10.294, 1.886, 12.617], [8.03, 8.326, 7.765], [3.474, 4.244, 10.568], [1.516, 6.285, 6.347], [4.521, 10.482, 12.993], [0.52, 0.649, 11.89], [4.183, 9.732, 8.264], [6.922, 0.822, 12.411], [0.881, 2.665, 6.131], [4.234, 6.1, 6.208], [1.208, 8.356, 10.72], [4.766, 6.693, 14.873], [3.547, 9.277, 10.59], [2.624, 5.547, 10.109], [3.01, 3.944, 6.739], [10.464, 6.344, 6.887], [6.355, 4.455, 5.524], [4.367, 0.51, 7.302], [10.164, 4.544, 12.7], [0.504, 0.865, 10.257], [6.338, 6.306, 9.367], [2.219, 2.569, 7.05], [7.271, 3.165, 5.938], [0.349, 2.219, 9.355], [5.462, 7.676, 9.372], [9.401, 7.14, 5.881], [5.075, 1.674, 8.204], [0.362, 9.987, 21.005], [9.157, 10.15, 24.278], [3.809, 10.073, 20.215], [2.093, 2.541, 19.381], [5.657, 8.687, 22.884], [9.169, 5.881, 20.626], [2.157, 0.91, 22.698], [2.158, 3.435, 22.886], [7.408, 0.944, 24.654], [7.508, 8.499, 19.513], [2.618, 10.363, 14.905], [0.386, 7.362, 21.06], [7.406, 7.568, 23.174], [3.906, 6.195, 24.645], [5.81, 7.105, 19.02], [3.741, 2.481, 15.783], [2.158, 10.152, 24.279], [3.908, 9.002, 24.705], [9.155, 0.904, 22.695], [5.592, 0.71, 20.469], [7.291, 4.776, 20.714], [7.342, 10.014, 20.835], [9.155, 9.767, 19.082], [7.456, 7.284, 21.074], [7.429, 3.338, 19.187], [3.908, 0.944, 24.649], [2.158, 8.685, 22.887], [5.668, 4.514, 18.766], [5.658, 6.161, 22.693], [2.182, 5.989, 20.553], [3.907, 2.32, 23.179], [9.157, 3.43, 22.889], [5.658, 4.904, 24.275], [7.404, 3.754, 24.704], [3.906, 7.571, 23.176], [6.186, 0.25, 17.015], [7.406, 9.002, 24.701], [4.082, 8.433, 18.983], [4.006, 1.897, 21.092], [0.409, 3.751, 24.704], [5.905, 9.589, 18.777], [5.658, 10.153, 24.278], [9.159, 8.681, 22.886], [0.405, 6.192, 24.654], [9.082, 0.75, 20.576], [3.937, 7.374, 20.925], [9.161, 6.154, 22.693], [2.24, 0.94, 20.524], [2.152, 6.159, 22.695], [3.908, 3.754, 24.704], [0.508, 4.765, 20.886], [8.583, 5.074, 15.919], [0.407, 7.565, 23.179], [3.777, 4.847, 20.65], [5.502, 5.779, 20.634], [7.967, 0.877, 16.717], [0.408, 9.001, 24.706], [7.407, 6.195, 24.646], [9.225, 2.017, 18.92], [2.157, 4.903, 24.277], [7.406, 2.317, 23.18], [1.425, 10.268, 18.792], [2.953, 3.482, 14.239], [0.408, 2.316, 23.178], [5.657, 3.436, 22.884], [3.64, 9.552, 17.366], [3.688, 6.708, 17.691], [0.254, 2.066, 20.982], [5.66, 0.91, 22.697], [9.158, 4.902, 24.278], [0.405, 0.942, 24.65], [7.429, 2.066, 20.953], [0.299, 3.24, 17.437], [6.39, 8.683, 13.119], [6.09, 1.653, 18.72], [6.437, 7.566, 14.712], [0.434, 3.417, 19.343], [0.205, 0.707, 16.323], [1.942, 7.666, 19.131], [5.212, 5.641, 17.358], [9.459, 2.104, 16.66], [3.326, 5.316, 14.225], [2.215, 5.854, 15.732], [9.287, 3.302, 15.2], [7.846, 3.672, 17.194], [9.286, 7.359, 19.168], [1.116, 8.415, 16.848], [1.916, 10.279, 16.774], [1.49, 5.21, 18.671], [6.817, 6.216, 16.603], [5.254, 1.327, 15.678], [0.306, 8.775, 19.593], [10.152, 6.013, 16.669], [9.191, 4.494, 19.211], [7.878, 6.395, 14.435], [6.507, 8.925, 15.982], [2.635, 1.558, 17.025], [2.732, 8.545, 12.93], [1.38, 6.536, 17.224], [4.47, 4.328, 16.195]]}, "structure_after_r2SCAN": {"cell_angstrom": [10.5, 10.5, 30.0], "elements": "O Si O O O O O O O O O O O Si Si Si O O Si Si O O O O Si Si O Si Si O Si O Si O O O O Si O Si Si O O O Si O O O O O Si O O O O O O O Si O Si O Si O O Si Si Si Si O O O O Hf O O O Hf O O O Hf O O Hf O O Hf Hf O O Hf O O O O Hf O O O O Hf Hf O Hf O Hf Hf O Hf O O O Hf O O Hf O O Hf O O O Hf Hf O Hf O O O O Hf Hf O O Hf O O O O O Hf O O O O O Ta Ta O O Ta Ta Ta O O O O O Ta O O O Ta O O O O O O Ta O", "tags": "1001100011101111001100100000111001101100011111010110100111100001110011001211212221112211222111111221212222212112122211212211211122122112211122211111111111111111111111111111", "positions_angstrom": [[9.202, 8.708, 10.163], [8.002, 7.991, 6.18], [7.133, 3.147, 7.551], [7.934, 6.535, 9.591], [1.081, 5.617, 10.606], [8.863, 3.274, 5.643], [6.727, 7.056, 5.794], [1.797, 2.548, 8.63], [10.078, 7.171, 12.214], [4.652, 5.28, 12.857], [3.304, 6.878, 10.911], [3.029, 1.208, 6.716], [10.164, 9.877, 12.289], [5.91, 10.199, 12.23], [9.693, 3.309, 11.911], [2.687, 8.296, 11.352], [7.755, 9.486, 5.518], [6.931, 1.698, 5.294], [4.861, 4.508, 11.448], [2.977, 10.311, 13.262], [6.109, 5.636, 7.926], [7.339, 0.576, 7.655], [10.271, 3.349, 10.389], [2.779, 5.827, 8.532], [5.842, 5.8, 6.339], [6.678, 1.872, 8.421], [9.803, 2.257, 8.099], [6.895, 0.259, 6.096], [4.859, 9.177, 9.642], [1.893, 6.072, 13.027], [0.555, 5.876, 12.127], [10.271, 7.116, 8.311], [10.006, 3.238, 6.78], [2.013, 0.651, 12.273], [5.478, 3.046, 11.736], [5.298, 10.439, 6.098], [5.872, 5.346, 10.52], [6.901, 2.316, 11.516], [10.113, 4.796, 7.226], [2.876, 5.554, 6.932], [8.895, 7.682, 8.97], [7.119, 2.015, 9.941], [8.087, 3.299, 11.974], [5.934, 9.957, 10.599], [10.24, 8.548, 11.382], [10.268, 1.966, 12.594], [8.03, 8.326, 7.765], [3.446, 4.34, 10.657], [1.516, 6.285, 6.347], [4.505, 10.685, 12.892], [0.466, 0.722, 11.851], [4.183, 9.732, 8.264], [6.939, 0.946, 12.384], [0.881, 2.665, 6.131], [4.234, 6.1, 6.208], [1.217, 8.464, 10.743], [4.731, 6.928, 14.92], [3.584, 9.349, 10.593], [2.623, 5.631, 10.118], [3.01, 3.944, 6.739], [10.464, 6.344, 6.887], [6.355, 4.455, 5.524], [4.367, 0.51, 7.302], [10.212, 4.63, 12.659], [0.401, 0.891, 10.222], [6.342, 6.338, 9.357], [2.219, 2.569, 7.05], [7.271, 3.165, 5.938], [0.343, 2.253, 9.344], [5.5, 7.726, 9.361], [9.401, 7.14, 5.881], [5.075, 1.674, 8.204], [0.207, 10.363, 20.809], [8.995, 10.534, 24.072], [3.655, 10.441, 20.012], [1.931, 2.917, 19.192], [5.495, 9.07, 22.679], [9.007, 6.251, 20.422], [1.995, 1.293, 22.492], [1.996, 3.818, 22.68], [7.246, 1.327, 24.448], [7.364, 8.867, 19.31], [2.563, 10.697, 14.773], [0.226, 7.741, 20.86], [7.244, 7.952, 22.968], [3.743, 6.578, 24.44], [5.681, 7.458, 18.802], [3.634, 2.715, 15.648], [1.995, 10.535, 24.073], [3.746, 9.386, 24.5], [8.993, 1.287, 22.489], [5.434, 1.077, 20.265], [7.131, 5.153, 20.51], [7.192, 10.386, 20.633], [9.011, 10.136, 18.896], [7.302, 7.664, 20.866], [7.276, 3.7, 18.994], [3.745, 1.328, 24.443], [1.995, 9.068, 22.681], [5.511, 4.857, 18.552], [5.496, 6.544, 22.487], [2.029, 6.345, 20.364], [3.745, 2.703, 22.973], [8.995, 3.813, 22.684], [5.495, 5.287, 24.069], [7.242, 4.137, 24.498], [3.744, 7.954, 22.97], [6.109, 0.573, 16.845], [7.244, 9.386, 24.495], [3.948, 8.778, 18.804], [3.852, 2.264, 20.878], [0.246, 4.134, 24.498], [5.744, 9.953, 18.607], [5.496, 10.536, 24.072], [8.997, 9.065, 22.68], [0.242, 6.576, 24.448], [8.923, 1.115, 20.384], [3.788, 7.738, 20.727], [8.998, 6.537, 22.488], [2.093, 1.308, 20.318], [1.989, 6.542, 22.49], [3.746, 4.137, 24.498], [0.34, 5.135, 20.702], [8.505, 5.368, 15.772], [0.244, 7.948, 22.974], [3.624, 5.213, 20.462], [5.344, 6.146, 20.432], [7.884, 1.172, 16.541], [0.246, 9.384, 24.5], [7.244, 6.578, 24.44], [9.091, 2.374, 18.733], [1.995, 5.286, 24.072], [7.244, 2.7, 22.974], [1.295, 10.621, 18.613], [2.788, 3.721, 14.143], [0.245, 2.7, 22.972], [5.495, 3.82, 22.678], [3.485, 9.803, 17.168], [3.547, 7.0, 17.587], [0.09, 2.443, 20.788], [5.498, 1.294, 22.491], [8.995, 5.285, 24.072], [0.243, 1.325, 24.444], [7.278, 2.446, 20.753], [0.155, 3.593, 17.247], [6.323, 8.849, 13.067], [5.969, 2.002, 18.516], [6.405, 7.806, 14.69], [0.268, 3.775, 19.167], [0.119, 1.053, 16.127], [1.786, 8.01, 18.95], [5.082, 5.992, 17.147], [9.344, 2.43, 16.474], [3.283, 5.518, 14.193], [2.13, 6.225, 15.593], [9.158, 3.596, 15.004], [7.726, 3.955, 17.007], [9.143, 7.721, 18.964], [0.924, 8.773, 16.713], [1.781, 10.595, 16.616], [1.326, 5.556, 18.5], [6.775, 6.517, 16.5], [5.181, 1.623, 15.496], [0.154, 9.138, 19.4], [10.066, 6.332, 16.486], [9.029, 4.863, 19.011], [7.838, 6.659, 14.308], [6.473, 9.213, 15.914], [2.569, 1.831, 16.94], [2.754, 8.71, 12.933], [1.264, 6.893, 17.071], [4.319, 4.604, 16.024]]}, "run_times": ["melt and quench of 2 cells with the learned potential PET-MAD, 64 runs (172 atoms): 2,169 to 5,211 s each on 4 vCPUs (AMD EPYC, Intel Xeon).", "r²SCAN relaxation, 128 runs (172 atoms): 123 to 933 s each on 16 vCPUs (AMD EPYC, Intel Xeon).", "HSE06 single point, 4 runs (172 atoms): 501 to 856 s each on 16 vCPUs (AMD EPYC, Intel Xeon)."]}